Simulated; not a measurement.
{"formula": "MoCrAs3", "space_group": "C2/m", "property": "magnetic moments under pressure", "method": {"name": "r²SCAN, from cells of slightly less and more volume with the shape and atoms relaxed, at 0 K", "program": "dft", "known_error": "In our tests of r²SCAN on three strongly magnetic metals, the net moment's fall with pressure was within 12% of the measured one in two of them, but three times too small in YFe₂, and in 29 crystals whose d ln m/d ln V was 1 or more, another meta-GGA found no magnetic order in half, and typically differed by a factor of two in the rest."}, "notes": ["The remaining notes are on the crystal's structure and ground state.", "r²SCAN puts the magnetic metals Cr, Fe and Co too low in energy beside many of their compounds, so one that has been made can seem unstable, most of all where that element is among its competing phases.", "r²SCAN can give a metal moments that are too large, or that the real one lacks, and can choose the wrong order."], "caution": "The crystal's structure or ground state is in some doubt; see the notes after the results.", "structure": {"cell": {"a": 13.286, "b": 3.269, "c": 9.752, "beta": 126.29}, "sites": [["Mo", "4i", 0.1463, 0, 0.3661], ["Cr", "4i", 0.2491, 0, 0.1396], ["As", "4i", 0.0968, 0, 0.8253], ["As", "4i", 0.3762, 0, 0.4572], ["As", "4i", 0.3944, 0, 0.8683]], "relaxed_in": "r²SCAN", "starting_structure": "a calculated one, made by putting other elements into a structure from the Materials Project or the Crystallography Open Database and relaxing it with the learned potential PET-OMat"}, "values": {"log_moment_slope_with_log_volume": 1.51, "hydrostatic_bulk_modulus_GPa": 90.0}, "ground_state": {"method": "r²SCAN", "program": "dft", "energy_above_hull_meV_per_atom": 88, "magnetic_order": "antiferromagnetic"}, "notes_on_the_results": {"notes": ["With 2% less and more volume (steps of 0.02 in ln V), and the shape and atoms relaxed, in the same magnetic order, the pressure changes by +1.98 and −1.62 GPa, which is a bulk modulus of 90.0 GPa. Each 1% of volume changes a by 0.41%, b by 0.30% and c by 0.52%, and the angles too.", "The integral of the spin density's size, which is 0.62 μB per atom, changes by −3.16% when squeezed and by +2.87% when stretched, so d ln m/d ln V is 1.51.", "The remaining notes are on the crystal's structure and ground state.", "In its magnetic order, a distortion shifts atoms by up to 0.03 Å, which is averaged out in the structure that is given."]}, "run_times": {"this_property": ["r²SCAN relaxation in a fixed cell, 11 runs (20 atoms, 280 k-points, spin-polarised): from 2.2 min (3 steps) to 6.4 min (6 steps) on 16 vCPUs (Intel Xeon), summing to 47 min."]}}